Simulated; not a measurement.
{"formula": "Y3Mg9Ag2", "space_group": "Immm", "property": "relaxed structure and formation energy", "method": {"name": "r²SCAN", "program": "dft", "known_error": "On alloys and other crystals with few anions or none in our tests, it missed measured formation enthalpies by 0.05 eV per atom and volumes by 1.5% on average. Its competing phases and elements may have used any of our builds. Put on one zero, their energies agreed within 0.13 meV per atom in nine of ten, but about one magnetic run in fifty ended in another state."}, "notes": ["A learned potential took the relaxation's first steps, and DFT finished it. No distortion of lower symmetry was looked for, except any that an order of spins or orbitals brings, so the crystal may be unstable against one.", "The hull is built from a list of measured and predicted phases of these elements, in the same method. Most of those were relaxed by a learned potential and then loosely by DFT, which in a few left the potential's cell as it was.", "In our tests the cohesive energies of 22 transition metals missed by 0.4 eV per atom on average, and a compound carries its elements' errors in proportion.", "The states at the Fermi level are averaged over about 0.1 eV.", "A label such as Y1 counts that element's sites, in the structure's order.", "The formation energy is relative to hcp Y (ferromagnetic in r²SCAN, unlike the real metal; the moments lower that metal by about 40 meV per Y atom), hcp Mg and fcc Ag.", "Our list of phases has no other structure of this formula, so none was compared."], "values": {"formation_energy_eV_per_atom": -0.097, "energy_above_hull_meV_per_atom": 65, "cohesive_energy_eV_per_atom": 2.49, "band_gap_eV": 0.0, "states_at_fermi_level_per_eV_per_atom": 0.65, "unenhanced_sommerfeld_coefficient_mJ_per_K2_per_mol_of_atoms": 1.54, "density_g_per_cm3": 3.49, "volume_Å3_per_atom": 23.85, "magnetic_order": "none", "dimensions_of_bonding": 3, "is_polar": false, "nearest_neighbours_Å": {"Mg–Ag": 2.85, "Mg–Mg": 2.92, "Y–Ag": 3.1, "Y–Mg": 3.3}, "neighbours": {"Y1": "12 Mg (8 at 3.30 and 4 at 3.47 Å) and 2 Y at 3.58 Å", "Y2": "2 Ag at 3.10 Å (68° apart), 12 Mg at 3.45 to 3.61 Å and 1 Y at 3.58 Å", "Mg1": "4 Mg at 3.00 Å, 4 Ag at 3.01 Å and 4 Y at 3.55 Å", "Mg2": "5 Mg at 2.92 to 3.32 Å, 2 Ag at 3.06 Å and 4 Y (1 at 3.47, 1 at 3.60 and 2 at 3.61 Å)", "Mg3": "1 Ag at 2.85 Å, 5 Mg at 2.92 to 3.28 Å and 4 Y (2 at 3.30 and 2 at 3.45 Å)", "Ag": "8 Mg (2 at 2.85, 2 at 3.01 and 4 at 3.06 Å), 2 Y at 3.10 Å and 1 Ag at 3.48 Å"}, "lowest_mixture_of_other_formulas": [{"formula": "Y5Mg16Ag5", "space_group": "Cmcm", "share_of_atoms": 0.591, "formation_energy_eV_per_atom": -0.183, "structure_is_by_analogy": true}, {"formula": "Y2Mg7", "space_group": "Cmcm", "share_of_atoms": 0.321, "formation_energy_eV_per_atom": -0.092, "structure_is_by_analogy": true}, {"formula": "YMgAg", "space_group": "P-62m", "share_of_atoms": 0.088, "formation_energy_eV_per_atom": -0.284, "structure_is_from": "the Materials Project"}], "energy_above_that_mixture_meV_per_atom": 65}, "structure": {"cell": {"a": 4.903, "b": 11.078, "c": 12.292}, "sites": [["Y", "2a", 0, 0, 0], ["Y", "4i", 0, 0, 0.2913], ["Mg", "2d", 0.5, 0, 0.5], ["Mg", "8l", 0, 0.2749, 0.1351], ["Mg", "8l", 0, 0.3675, 0.3665], ["Ag", "4h", 0, 0.1569, 0.5]], "relaxed_in": "r²SCAN", "before_relaxation": {"source": "a calculated one from the Alexandria database", "space_group": "Immm", "cell": {"a": 4.902, "b": 11.052, "c": 12.424}, "sites": [["Y", "2a", 0, 0, 0], ["Y", "4i", 0, 0, 0.2891], ["Mg", "2d", 0.5, 0, 0.5], ["Mg", "8l", 0, 0.2764, 0.1372], ["Mg", "8l", 0, 0.368, 0.3669], ["Ag", "4h", 0, 0.1554, 0.5]]}}, "notes_on_the_results": {"notes": ["No lower state came from starting with parallel spins."]}, "run_times": {"relaxation_and_ground_state": ["The learned potential PET-MAD, first guess at the structure, which DFT may not use (14 atoms): 17 s on 4 vCPUs (Intel Xeon).", "r²SCAN single point, 2 runs (14 atoms): 20 s (24 k-points, spin-polarised) and 21 s (135 k-points, light settings) on 4 vCPUs.", "r²SCAN single point, 3 runs (14 atoms): from 7 s to 12 s (both of those: 135 k-points, spin-polarised, light settings) on 16 vCPUs, summing to 29 s.", "r²SCAN relaxation, 2 runs (14 atoms): 16 s (135 k-points, 5 steps) and 17 s (320 k-points, 4 steps) on 16 vCPUs.", "r²SCAN single point with band energies (14 atoms, 144 k-points, bands at 114 k-points): 15 s on 16 vCPUs (Intel Xeon).", "Together these used 24 vCPU-minutes."]}}